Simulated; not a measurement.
{"formula": "Cs2CuBr7", "space_group": "I4/mmm", "property": "relaxed structure and formation energy", "method": {"name": "r²SCAN+rVV10", "program": "dft"}, "notes": ["A learned potential took the relaxation's first steps, and DFT finished it. No distortion of lower symmetry was looked for, except any that an order of spins or orbitals brings, so the crystal may be unstable against one.", "The hull is built from a list of measured and predicted phases of these elements, in the same method. Most of those were relaxed by a learned potential and then loosely by DFT, which in a few left the potential's cell as it was.", "In our tests the cohesive energies of 22 transition metals missed by 0.4 eV per atom on average, and a compound carries its elements' errors in proportion.", "A label such as Br1 counts that element's sites, in the structure's order.", "The formation energy is relative to bcc Cs, fcc Cu and solid Br₂.", "Our list of phases has no other structure of this formula, so none was compared.", "r²SCAN+rVV10 puts Cu's and Ag's filled d levels too high, so such a compound's gap is typically 1 to 2 eV too narrow, and can close."], "caution": "Some of these results are doubtful; see the notes after them.", "structure": {"cell": {"a": 7.82, "c": 11.05}, "sites": [["Cs", "4d", 0, 0.5, 0.25], ["Cu", "2a", 0, 0, 0], ["Br", "2b", 0, 0, 0.5], ["Br", "4e", 0, 0, 0.2697], ["Br", "8h", 0.2118, 0.2118, 0]], "relaxed_in": "r²SCAN+rVV10", "before_relaxation": {"source": "a calculated one from the Alexandria database", "space_group": "I4/mmm", "cell": {"a": 8.056, "c": 11.567}, "sites": [["Cs", "4d", 0, 0.5, 0.25], ["Cu", "2a", 0, 0, 0], ["Br", "2b", 0, 0, 0.5], ["Br", "4e", 0, 0, 0.2776], ["Br", "8h", 0.2074, 0.2074, 0]]}}, "values": {"formation_energy_eV_per_atom": -0.994, "energy_above_hull_meV_per_atom": 11, "cohesive_energy_eV_per_atom": 2.6, "band_gap_eV": 0.59, "gap_is_direct": false, "least_direct_gap_eV": 0.62, "density_g_per_cm3": 4.37, "volume_Å3_per_atom": 33.78, "magnetic_order": "none", "dimensions_of_bonding": 3, "is_polar": false, "nearest_neighbours_Å": {"Cu–Br": 2.34, "Br–Br": 2.54, "Cs–Br": 3.92}, "neighbours": {"Cs": "12 Br (4 at 3.92 and 8 at 3.93 Å) [CsBr₁₂ cuboctahedron]", "Cu": "6 Br (4 at 2.34 and 2 at 2.98 Å) [CuBr₆ octahedron, uneven bonds]", "Br1": "2 Br at 2.54 Å (180° apart)", "Br2": "1 Br at 2.54 Å, 1 Cu at 2.98 Å (Br–Br–Cu 180°) and 4 Cs at 3.92 Å", "Br3": "1 Cu at 2.34 Å and 4 Cs at 3.93 Å"}, "lowest_mixture_of_other_formulas": [{"formula": "CsBr4", "space_group": "P2_1/c", "share_of_atoms": 0.5, "formation_energy_eV_per_atom": -0.894, "structure_is_by_analogy": true}, {"formula": "CsCuBr3", "space_group": "I4/mmm", "share_of_atoms": 0.5, "formation_energy_eV_per_atom": -1.117, "structure_is_by_analogy": true}], "energy_above_that_mixture_meV_per_atom": 11}, "notes_on_the_results": {"notes": ["With a gap as narrow as this crystal's, r²SCAN+rVV10 can put the wrong valley lowest, as it does in Ge.", "The relaxed crystal is itself among the listed phases, one from Alexandria.", "No moments survive from a start with parallel spins.", "The band gap is indirect, from a point near k = (0.18, 0.18, 0.99) to the zone-boundary point k = (0.5, 0.5, 0). The least direct gap lies at the zone-boundary point k = (0.5, 0.5, 0.5). Here k is in the reciprocal axes of the conventional cell."], "on_the_method": {"known_error": "On compounds with a large volume per atom in our tests, it missed measured formation enthalpies by 0.06 eV per atom and volumes by 1.7% on average. Its competing phases and elements may have used any of our builds. Put on one zero, their energies agreed within 0.13 meV per atom in nine of ten, but about one magnetic run in fifty ended in another state."}}, "run_times": {"relaxation_and_ground_state": ["The learned potential PET-MAD, first guess at the structure, which DFT may not use (10 atoms): 19 s on 4 vCPUs (AMD EPYC).", "r²SCAN+rVV10 single point, 3 runs (10 atoms): from 14 s (5×5×5 k-mesh) to 15 s (128 k-points) on 4 vCPUs (Intel Xeon), summing to 44 s.", "r²SCAN+rVV10 relaxation (10 atoms, 75 k-points, 6 steps): 7 s on 16 vCPUs (AMD EPYC).", "r²SCAN+rVV10 single point with band energies, 2 runs (10 atoms, 75 k-points): 8 s (bands at 37 k-points) and 11 s (bands at 61 k-points) on 16 vCPUs (Intel Xeon).", "r²SCAN+rVV10 single point with band energies (10 atoms, 75 k-points, bands at 20 k-points): 21 s on 4 vCPUs (Intel Xeon).", "Together these used 13 vCPU-minutes."]}}